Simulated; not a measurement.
{"material": "amorphous SiO₂/largely crystalline HfO₂ with an oxide layer of 75% W and 25% Mo", "family": "dipole layers between amorphous silica and largely crystalline hafnia", "design": {"dopant": "W", "codopant": "Mo", "share": 25}, "added_cations_1e14_per_cm2": {"Mo": 1.81, "W": 5.44}, "method": "Learned potentials made this structure. NEP89 quenched the two films, and PET-MAD relaxed them, and then, with every mass set to 25 u, melted the middle of the stack at 5000 K, held it at 3200 K for 4.5 ps, cooled it to 1400 K in 9 ps and then to 100 K, and relaxed it. r²SCAN at 500 eV (PAW, Γ point, dipole correction) then relaxed it for up to 12 steps, towards 0.12 eV/Å. Atoms tagged 0 stayed where the potentials put them, and those tagged 2 moved as one body. The undoped stacks' and crystalline oxides' values were calculated beforehand in the DFT code, with the same PAW files. A threshold shift is the vacuum step of a blank, which is the same stack with a layer of HfO₂, less this stack's.", "check_against_measurements": "This method missed its check: for six elements, differences between mean shifts were 0.32 V off, where 0.25 was allowed and predicting no change gives 0.44. That supports a large change's direction, and not its size. The other quantities are unchecked. No measured shift was compared for Mo. No measured shift was compared for W.", "limits": "There is no silicon channel, gate metal or fixed charge, and the layer was put at the interface by hand. The potentials have no explicit long-range electrostatics. PET-MAD's energies favour large dipoles more than r²SCAN's do, so it probably exaggerates differences between layers. The slab's free faces can set its gap. The melt's height is fixed by an assumed volume for each oxide, which the added thickness mostly repeats.", "note": "This is one small glass. Its step scatters from glass to glass by 0.6 to 1.2 V, depending on the layer, so only the mean of many is a prediction. A state's shares are as the DFT code divides it among the atoms, and another division would give other shares.", "zero_of_the_shifts": "The blank only adds HfO₂ to HfO₂, which should shift nothing, yet its vacuum step lies 0.26 ± 0.05 V from that of the stack with no layer, for an unknown cause. So the zero of these shifts is unsure by about that much, and those from the blank were mostly more negative than the measured ones. This layer's mean shift is negative from the blank and positive from the stack with no layer, so the calculation doesn't show which way it moves a threshold.", "threshold_shift_of_all_cells_V": {"mean": -0.197, "standard_error": 0.074, "cells": 125, "mean_from_the_stack_with_no_layer": 0.069}, "r2SCAN": {"vacuum_step_hafnia_less_silica_eV": -1.874, "slab_gap_eV": 3.092, "highest_filled_state_shares": {"O": 0.97, "Si": 0.0, "Hf": 0.0, "W": 0.0, "Mo": 0.03}, "lowest_empty_state_shares": {"O": 0.38, "Si": 0.0, "Hf": 0.04, "W": 0.57, "Mo": 0.0}, "threshold_shift_V": 0.197, "largest_force_left_eV_per_angstrom": 0.119, "dopants": {"Mo": {"effective_coordination_number": 3.82, "oxygen_bond_angstrom": 1.783, "share_of_its_oxygens_on_Si": 0.22, "share_of_its_oxygens_on_Hf": 0.33}, "W": {"effective_coordination_number": 4.48, "oxygen_bond_angstrom": 1.84, "share_of_its_oxygens_on_Si": 0.15, "share_of_its_oxygens_on_Hf": 0.56}}, "Si_O_Si_bridges": 45, "oxygens_on_one_Si": 6, "O_O_bonds": 0}, "structure_from_the_learned_potentials": {"cell_angstrom": [10.5, 10.5, 31.0], "elements": "O O O O Si O O Si Si Si O O Si O O O O Si Si O O O O O Si Si O Si O O O O O Si Si Si O Si Si Si Si O O O O O O Si O O O O O O O O O O Si Si Si O O Si O O Si O O O Si O O O Hf O O Hf O O O Hf O O Hf O Hf Hf O O O O Hf Hf Hf O O O Hf Hf O O O O O O O Hf Hf Hf Hf O O Hf Hf O O O O Hf O O Hf Hf O Hf O Hf O O O Hf O O O O O O Hf O O O O O W O O O O O O O O Mo O Mo O O W O W O O O W O O O W W O O O O O O", "tags": "01001011111001110110111010011010100000000111001001101010000100000110111021211212122221222112111221122222221111111222111112112112121212122222121111111111111111111111111111111111", "positions_angstrom": [[6.782, 2.084, 7.616], [8.804, 8.768, 10.893], [2.41, 1.189, 8.413], [6.141, 0.869, 5.376], [3.069, 9.579, 10.682], [6.708, 7.78, 6.644], [4.362, 8.574, 10.806], [9.153, 2.493, 11.157], [10.076, 5.01, 9.893], [8.63, 9.552, 12.318], [2.607, 3.206, 12.492], [4.824, 8.987, 5.497], [7.979, 6.825, 7.062], [5.184, 1.866, 12.404], [4.646, 5.928, 10.212], [0.896, 4.793, 10.871], [10.348, 5.186, 8.298], [2.938, 1.93, 9.744], [8.316, 7.509, 9.988], [9.706, 1.882, 8.018], [1.512, 2.329, 10.369], [1.86, 10.47, 14.2], [9.209, 6.252, 10.482], [5.014, 4.557, 7.813], [6.53, 1.326, 11.632], [10.426, 5.354, 6.682], [1.465, 5.712, 6.23], [1.26, 3.352, 11.585], [2.24, 9.2, 9.372], [2.702, 5.34, 8.508], [9.164, 3.685, 10.07], [10.083, 3.88, 6.126], [10.356, 2.798, 12.231], [9.359, 0.531, 8.853], [7.016, 2.098, 6.003], [4.957, 0.007, 6.104], [5.346, 5.989, 5.554], [6.513, 0.741, 8.473], [1.21, 9.049, 8.136], [5.143, 7.518, 6.164], [9.977, 2.309, 6.472], [6.709, 7.453, 10.157], [8.503, 8.494, 13.576], [8.205, 7.61, 16.08], [9.336, 6.486, 6.187], [7.905, 10.429, 8.491], [3.538, 0.649, 10.59], [2.366, 6.455, 7.381], [0.948, 1.643, 6.137], [7.275, 10.476, 12.247], [6.188, 1.095, 10.038], [7.331, 5.355, 7.252], [10.088, 10.248, 12.656], [8.602, 1.874, 5.663], [3.851, 3.311, 9.698], [1.222, 7.476, 7.926], [6.362, 3.542, 5.603], [3.753, 7.246, 7.027], [2.174, 0.802, 6.817], [5.309, 7.252, 10.916], [5.979, 4.816, 6.533], [10.334, 9.829, 8.412], [5.356, 10.391, 7.702], [4.13, 4.898, 9.129], [1.809, 9.721, 6.789], [2.04, 9.386, 11.914], [4.057, 2.793, 13.186], [3.577, 0.885, 5.996], [9.358, 1.055, 10.387], [4.787, 6.896, 15.089], [1.009, 9.582, 13.126], [8.545, 7.534, 8.382], [7.57, 5.632, 23.797], [7.626, 2.156, 20.082], [2.318, 6.752, 24.094], [2.379, 6.93, 21.948], [2.643, 5.29, 14.757], [9.32, 1.5, 24.095], [9.172, 9.511, 21.874], [7.568, 8.159, 23.605], [9.062, 4.513, 18.675], [4.068, 4.168, 25.194], [4.06, 2.911, 23.611], [5.819, 8.124, 25.557], [2.318, 1.503, 24.095], [3.051, 6.885, 12.886], [5.82, 6.75, 24.089], [4.068, 9.417, 25.192], [2.321, 5.318, 25.624], [2.029, 9.37, 18.498], [3.63, 9.857, 16.331], [0.565, 8.158, 23.608], [9.353, 5.956, 20.007], [3.944, 8.22, 21.39], [4.099, 2.986, 21.429], [5.822, 5.316, 25.618], [0.566, 2.909, 23.613], [3.644, 7.114, 19.676], [3.909, 8.508, 18.135], [5.82, 1.501, 24.094], [9.319, 2.873, 25.566], [2.316, 8.125, 25.563], [5.818, 0.065, 25.62], [2.32, 0.067, 25.622], [4.068, 0.386, 23.802], [7.568, 2.908, 23.61], [0.446, 6.603, 16.08], [0.781, 7.801, 17.863], [0.456, 8.617, 21.556], [0.76, 2.923, 21.526], [7.532, 8.204, 21.494], [8.415, 4.501, 21.351], [7.101, 9.849, 20.576], [0.568, 9.414, 25.193], [7.569, 9.413, 25.191], [9.32, 0.063, 25.622], [3.843, 1.844, 19.701], [0.65, 7.304, 19.989], [2.32, 9.5, 21.63], [8.778, 0.377, 20.38], [9.325, 7.008, 21.884], [7.569, 0.384, 23.804], [2.264, 5.647, 20.316], [0.182, 3.588, 18.328], [9.318, 8.122, 25.56], [2.322, 0.308, 20.045], [3.416, 1.87, 17.098], [7.57, 4.167, 25.19], [5.815, 1.804, 22.052], [9.318, 5.316, 25.62], [8.575, 0.386, 15.655], [0.569, 4.165, 25.197], [2.36, 1.628, 21.896], [5.818, 2.876, 25.562], [2.667, 7.194, 17.103], [0.569, 0.382, 23.802], [0.571, 5.631, 23.804], [2.318, 2.875, 25.567], [9.321, 6.75, 24.091], [4.06, 8.161, 23.608], [5.851, 4.149, 21.31], [4.068, 5.634, 23.803], [0.33, 10.292, 20.281], [5.729, 7.386, 21.953], [2.721, 0.731, 15.684], [2.458, 4.178, 21.787], [9.684, 1.991, 17.611], [9.354, 7.169, 18.258], [3.63, 1.91, 14.508], [1.111, 2.24, 19.626], [1.128, 0.892, 16.467], [0.395, 4.632, 20.526], [7.679, 2.464, 11.819], [9.646, 0.298, 16.944], [0.578, 8.194, 13.874], [4.364, 6.118, 13.638], [3.545, 4.525, 17.114], [9.382, 1.874, 21.897], [7.314, 3.114, 21.547], [5.822, 3.094, 18.026], [4.148, 3.145, 18.223], [9.332, 5.953, 14.069], [5.66, 6.809, 12.433], [8.771, 10.153, 18.407], [9.568, 7.465, 14.768], [4.14, 9.614, 19.87], [0.962, 3.916, 16.442], [5.953, 8.332, 17.824], [1.997, 5.405, 16.363], [7.426, 7.25, 17.784], [4.745, 4.22, 13.526], [3.779, 4.318, 19.706], [1.371, 5.441, 18.39], [7.522, 7.04, 19.778], [10.47, 9.111, 16.554], [6.804, 5.726, 17.456]]}, "structure_after_r2SCAN": {"cell_angstrom": [10.5, 10.5, 31.0], "elements": "O O O O Si O O Si Si Si O O Si O O O O Si Si O O O O O Si Si O Si O O O O O Si Si Si O Si Si Si Si O O O O O O Si O O O O O O O O O O Si Si Si O O Si O O Si O O O Si O O O Hf O O Hf O O O Hf O O Hf O Hf Hf O O O O Hf Hf Hf O O O Hf Hf O O O O O O O Hf Hf Hf Hf O O Hf Hf O O O O Hf O O Hf Hf O Hf O Hf O O O Hf O O O O O O Hf O O O O O W O O O O O O O O Mo O Mo O O W O W O O O W O O O W W O O O O O O", "tags": "01001011111001110110111010011010100000000111001001101010000100000110111021211212122221222112111221122222221111111222111112112112121212122222121111111111111111111111111111111111", "positions_angstrom": [[6.782, 2.084, 7.616], [8.749, 8.833, 10.842], [2.41, 1.189, 8.413], [6.141, 0.869, 5.376], [3.017, 9.577, 10.688], [6.708, 7.78, 6.644], [4.331, 8.602, 10.837], [9.102, 2.533, 11.128], [10.034, 5.048, 9.882], [8.512, 9.631, 12.245], [2.547, 3.279, 12.438], [4.824, 8.987, 5.497], [7.979, 6.825, 7.062], [5.121, 1.984, 12.374], [4.638, 5.95, 10.194], [0.85, 4.836, 10.853], [10.348, 5.186, 8.298], [2.906, 1.943, 9.748], [8.284, 7.539, 9.979], [9.706, 1.882, 8.018], [1.467, 2.371, 10.326], [1.743, 10.412, 14.096], [9.183, 6.294, 10.485], [5.014, 4.557, 7.813], [6.452, 1.414, 11.593], [10.426, 5.354, 6.682], [1.465, 5.712, 6.23], [1.2, 3.392, 11.539], [2.271, 9.2, 9.335], [2.702, 5.34, 8.508], [9.113, 3.728, 10.048], [10.083, 3.88, 6.126], [10.308, 2.83, 12.199], [9.359, 0.531, 8.853], [7.016, 2.098, 6.003], [4.957, 0.007, 6.104], [5.346, 5.989, 5.554], [6.513, 0.741, 8.473], [1.21, 9.049, 8.136], [5.143, 7.518, 6.164], [9.977, 2.309, 6.472], [6.679, 7.483, 10.168], [8.29, 8.572, 13.474], [7.821, 7.599, 15.9], [9.336, 6.486, 6.187], [7.905, 10.429, 8.491], [3.451, 0.662, 10.643], [2.366, 6.455, 7.381], [0.948, 1.643, 6.137], [7.168, 10.551, 12.186], [6.124, 1.143, 10.008], [7.331, 5.355, 7.252], [9.973, 10.291, 12.626], [8.602, 1.874, 5.663], [3.836, 3.317, 9.709], [1.222, 7.476, 7.926], [6.362, 3.542, 5.603], [3.753, 7.246, 7.027], [2.174, 0.802, 6.817], [5.274, 7.274, 10.914], [5.979, 4.816, 6.533], [10.334, 9.829, 8.412], [5.356, 10.391, 7.702], [4.13, 4.898, 9.129], [1.809, 9.721, 6.789], [1.902, 9.333, 11.841], [3.966, 2.86, 13.161], [3.577, 0.885, 5.996], [9.317, 1.087, 10.379], [4.452, 7.09, 14.971], [0.857, 9.526, 13.042], [8.545, 7.534, 8.382], [7.089, 5.77, 23.638], [7.173, 2.26, 19.92], [1.837, 6.889, 23.934], [1.9, 7.065, 21.805], [2.361, 5.483, 14.632], [8.839, 1.638, 23.936], [8.7, 9.613, 21.704], [7.087, 8.296, 23.446], [8.696, 4.628, 18.484], [3.587, 4.305, 25.034], [3.579, 3.049, 23.451], [5.337, 8.262, 25.397], [1.837, 1.64, 23.936], [2.938, 6.828, 12.617], [5.339, 6.888, 23.929], [3.586, 9.554, 25.032], [1.84, 5.455, 25.464], [1.6, 9.511, 18.357], [3.353, 10.032, 16.33], [0.084, 8.296, 23.448], [8.925, 6.068, 19.837], [3.474, 8.354, 21.252], [3.643, 3.109, 21.278], [5.34, 5.454, 25.458], [0.085, 3.046, 23.453], [3.197, 7.247, 19.554], [3.512, 8.647, 18.025], [5.338, 1.638, 23.934], [8.838, 3.01, 25.406], [1.835, 8.262, 25.404], [5.337, 0.202, 25.461], [1.838, 0.204, 25.462], [3.587, 0.523, 23.642], [7.087, 3.046, 23.45], [0.063, 6.7, 15.986], [0.347, 7.969, 17.704], [-0.008, 8.724, 21.395], [0.277, 3.064, 21.363], [7.073, 8.29, 21.303], [7.949, 4.61, 21.155], [6.676, 9.907, 20.316], [0.087, 9.551, 25.033], [7.088, 9.55, 25.031], [8.838, 0.201, 25.463], [3.357, 1.986, 19.553], [0.225, 7.42, 19.813], [1.847, 9.625, 21.478], [8.323, 0.485, 20.205], [8.869, 7.118, 21.716], [7.088, 0.521, 23.644], [1.824, 5.767, 20.174], [-0.213, 3.693, 18.075], [8.837, 8.259, 25.4], [1.854, 0.428, 19.9], [2.906, 2.095, 16.972], [7.089, 4.304, 25.031], [5.348, 1.913, 21.884], [8.837, 5.453, 25.46], [8.15, 0.466, 15.393], [0.088, 4.302, 25.037], [1.869, 1.761, 21.732], [5.336, 3.013, 25.402], [2.254, 7.35, 16.988], [0.088, 0.519, 23.643], [0.09, 5.768, 23.644], [1.836, 3.013, 25.408], [8.84, 6.887, 23.931], [3.579, 8.298, 23.448], [5.4, 4.261, 21.169], [3.587, 5.772, 23.643], [-0.129, 10.393, 20.129], [5.26, 7.522, 21.798], [2.425, 0.823, 15.556], [2.003, 4.29, 21.629], [9.32, 2.23, 17.108], [8.92, 7.317, 18.12], [3.47, 1.919, 14.424], [0.566, 2.358, 19.45], [0.77, 0.94, 16.209], [-0.054, 4.801, 20.444], [7.624, 2.524, 11.782], [9.246, 0.474, 16.658], [0.356, 8.163, 13.777], [4.191, 6.183, 13.555], [3.264, 4.73, 16.977], [8.89, 1.994, 21.748], [6.866, 3.222, 21.389], [5.414, 3.144, 17.888], [3.747, 3.296, 18.086], [9.027, 5.995, 13.898], [5.588, 6.816, 12.442], [8.413, 10.462, 18.19], [9.276, 7.481, 14.644], [3.711, 9.756, 19.752], [0.687, 4.058, 16.221], [5.537, 8.381, 17.649], [1.7, 5.553, 16.229], [7.004, 7.297, 17.581], [4.593, 4.287, 13.607], [3.374, 4.457, 19.569], [1.005, 5.49, 18.252], [7.075, 7.096, 19.605], [10.028, 9.224, 16.375], [6.375, 5.766, 17.292]]}, "run_times": ["melt and quench of 2 cells with the learned potential PET-MAD, 64 runs (176 atoms): 2,081 to 5,469 s each on 4 vCPUs (AMD EPYC, Intel Xeon).", "r²SCAN relaxation, 127 runs (176 atoms): 154 to 815 s each on 16 vCPUs (AMD EPYC, Intel Xeon).", "HSE06 single point, 4 runs (176 atoms): 682 to 804 s each on 16 vCPUs (AMD EPYC, Intel Xeon)."]}